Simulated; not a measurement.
{"formula": "SrY4Rh5", "space_group": "P4/mmm", "property": "optical response and colour of a metal", "method": {"name": "r²SCAN", "program": "dft", "known_error": "In our tests on 21 metals, its reflectance near 633 nm missed the measured one by 4 percentage points in the median, but by 19 to 28 in copper, TiN and AuAl₂, and in an earlier test by 38 in VN."}, "notes": ["The spectrum is that of independent particles, without local fields or spin–orbit coupling. The free electrons' damping isn't calculated, but taken as 0.1 eV. The transitions between bands are smeared by 0.1 eV, and their lifetimes, which would smooth peaks and dips, are left out.", "A reflectance is a flat surface's at normal incidence, and the colour is that of its mirror reflection in daylight. They and ε are means over polarisations. The film is free-standing and has that mean ε, and the sunlight is AM1.5G. The sphere is far smaller than the wavelength, and a value for a range is a mean over photon energy. The dip is the lowest clear local minimum from 390 to 750 nm, and its place is only rough.", "The lowest plasmon is taken as the first energy at which ε₁ rises through zero with an ε₂ under 2, or under 5 if that zero is sharp. The strongest peak of energy loss can lie far higher. Over 8 eV ε₁ often grazes zero, so the plasmon can be many eV wide, and another zero could have counted. Its energy hasn't been tested against measurement."], "values": {"unscreened_plasma_energy_of_free_electrons_eV": 4.6, "least_unscreened_plasma_energy_over_polarisations_eV": 4.47, "polarisation_of_plasmon_and_onset": "none, as they are those of the mean ε", "lowest_plasmon_eV": 11.17, "interband_onset_eV": null, "reflectance_percent": {"450 nm": 35, "550 nm": 44, "633 nm": 53, "650 nm": 54}, "permittivity_at_633_nm": {"ε1": -4.0, "ε2": 10}, "dip_in_reflectance": {"wavelength_nm": 440, "reflectance_percent": 35}, "interband_ε2": {"0.5 eV": 60, "0.75 eV": 37, "1 eV": 30, "1.25 eV": 19, "1.5 eV": 14, "2 eV": 9.7, "3 eV": 9.0, "5 eV": 8.6}, "plasmonic_quality_−ε1/ε2_at_633_nm": 0.4, "colour_CIELAB": {"L*": 73, "a*": 5, "b*": 11, "C*": 12}, "sunlight_absorbed_by_an_opaque_piece_percent": 40, "daylight_through_a_10_nm_film_percent": 44, "width_of_hyperbolic_range_eV": 0.0, "absorption_of_a_small_sphere_in_water_um2_per_um3": {"400 to 700 nm": 25, "700 to 1350 nm": 6.4}, "mean_interband_ε2_from_800_to_2500_nm": 29}, "structure": {"cell": {"a": 3.439, "c": 17.396}, "sites": [["Sr", "1a", 0, 0, 0], ["Y", "2g", 0, 0, 0.2058], ["Y", "2g", 0, 0, 0.4022], ["Rh", "1d", 0.5, 0.5, 0.5], ["Rh", "2h", 0.5, 0.5, 0.1199], ["Rh", "2h", 0.5, 0.5, 0.3073]], "relaxed_in": "r²SCAN", "starting_structure": "a calculated one from the Alexandria database"}, "ground_state": {"method": "r²SCAN", "program": "dft", "energy_above_hull_meV_per_atom": 32, "magnetic_order": "none"}, "notes_on_the_results": {"notes": ["The free electrons' plasma energy is 4.60 eV (4.5 across c and 4.9 along c). The mean ε₁ first rises through zero at 2.44 eV, but with an ε₂ of 8.0 that is too damped to count as a plasmon. The lowest zero that is sharp, or has little loss, is the plasmon at 11.17 eV.", "Up to 8 eV, the mean ε₂ of the transitions between bands has a local peak of 10 at 4.6 eV. It is already over 1 at 0.3 eV, the lowest energy that is looked at, so no onset is given. A clear window, in which it stays under 1 just above the plasmon, is looked for only where the plasmon lies under 5 eV.", "The absorption of a small sphere of it in water has no strong, clear peak between 0.5 and 5 eV, but rises to 57 μm² per μm³ by 5 eV. The sphere's plasmon needs ε₁ near −3.5 and a small ε₂.", "From 2.36 eV to 2.49 eV, ε₁ is negative for one polarisation and positive for another, and that is the widest of several such stretches. But to count as hyperbolic it has to be larger in size than ε₂ in both, and no such range is 0.05 eV wide. Within that stretch it comes nearest at 2.41 eV, where ε is −0.63 + 7.9i across c and 0.57 + 8.2i along c."]}, "run_times": {"this_property": ["r²SCAN single point with independent-particle optics (10 atoms, 324 k-points, 162-point k-mesh for the optics, 179 bands, k·p interpolation between the k-points): 2.0 min on 4 vCPUs (AMD EPYC)."]}}